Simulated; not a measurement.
{"formula": "C3H12Li2N6O7S", "space_group": "C2/c", "property": "electronic permittivity and Born charges", "method": {"name": "HSE06 perturbation theory, with the ions held, on the structure from r²SCAN+rVV10", "program": "dft", "known_error": "In our tests of HSE06 on 19 crystals without moments, the electronic permittivity was typically 2% from the measured one, and at worst 35% too low, but no tested crystal was molecular or hydrogen-bonded."}, "notes": ["The indices and the reflectance, at normal incidence, hold well below the gap and above the vibrations, and the polarisability is by Clausius and Mossotti's relation. A single permittivity is a mean over directions, and the single index and the reflectance follow from the mean electronic permittivity. The principal indices are listed lowest first, and the birefringence is their spread.", "Tensors have x along a and y in the plane of a and b, and a Born tensor is that of the atom at its site's listed position, with a row for each direction of the field. An element's sites are numbered in the structure's order.", "The structure's stability wasn't tested in HSE06.", "The remaining notes are on the crystal's structure and ground state.", "The gap in r²SCAN+rVV10 is typically 20 to 30% too narrow, by our tests."], "structure": {"cell": {"a": 17.01, "b": 9.178, "c": 7.678, "beta": 112.79}, "sites": [["Li", "8f", 0.0707, 0.1923, 0.1695], ["C", "4e", 0, 0.4586, 0.25], ["C", "8f", 0.2455, 0.3312, 0.2362], ["O", "4e", 0, 0.3219, 0.25], ["O", "8f", 0.0042, 0.1755, 0.9093], ["O", "8f", 0.0771, 0.0121, 0.3059], ["O", "8f", 0.176, 0.2907, 0.243], ["N", "8f", 0.0639, 0.4646, 0.7306], ["N", "8f", 0.1796, 0.209, 0.6285], ["N", "8f", 0.247, 0.4159, 0.0949], ["H", "8f", 0.0522, 0.3593, 0.6865], ["H", "8f", 0.1043, 0.4753, 0.1912], ["H", "8f", 0.1248, 0.1588, 0.617], ["H", "8f", 0.1816, 0.2478, 0.5066], ["H", "8f", 0.1915, 0.433, 0.9839], ["H", "8f", 0.1967, 0.0496, 0.9073], ["S", "4e", 0, 0.9194, 0.25]], "relaxed_in": "r²SCAN+rVV10", "starting_structure": "a calculated one from the Materials Project"}, "values": {"electronic_permittivity": 2.35, "refractive_index": 1.53, "principal_refractive_indices": [1.498, 1.513, 1.587], "birefringence": 0.089, "reflectance_below_the_gap": 0.044, "electronic_polarisability_Å3_per_formula_unit": 20.5, "electronic_permittivity_tensor": [[2.51, 0, 0.04], [0, 2.29, 0], [0.04, 0, 2.25]], "born_charges_e": [{"site": "Li", "mean": 1.15, "tensor": [[1.11, 0.15, 0.02], [0.02, 1.21, 0.05], [0.05, 0.07, 1.12]]}, {"site": "C1", "mean": 1.92, "tensor": [[2.66, 0, -0.4], [0, 2.66, 0], [0.05, 0, 0.42]]}, {"site": "C2", "mean": 1.9, "tensor": [[2.66, 0.43, 0.31], [0.36, 1.1, -0.96], [0.12, -0.88, 1.93]]}, {"site": "O1", "mean": -1.37, "tensor": [[-1.08, 0, 0.15], [0, -2.34, 0], [0.04, 0, -0.69]]}, {"site": "O2", "mean": -1.47, "tensor": [[-1.19, 0.2, 0.27], [0.23, -1.57, -0.47], [0.17, -0.42, -1.66]]}, {"site": "O3", "mean": -1.48, "tensor": [[-1.97, -0.53, -0.29], [-0.49, -1.47, -0.12], [-0.19, -0.15, -1.01]]}, {"site": "O4", "mean": -1.46, "tensor": [[-2.39, -0.34, -0.01], [-0.37, -0.94, 0.19], [0.11, 0.12, -1.03]]}, {"site": "N1", "mean": -1.15, "tensor": [[-1.61, 0.39, -0.17], [0.46, -1.11, 0.07], [-0.2, 0.04, -0.74]]}, {"site": "N2", "mean": -1.09, "tensor": [[-1.26, 0.33, -0.41], [0.27, -0.82, 0.24], [-0.41, 0.27, -1.18]]}, {"site": "N3", "mean": -1.07, "tensor": [[-0.9, -0.2, 0.2], [-0.15, -1.07, 0.45], [0.22, 0.45, -1.24]]}, {"site": "H1", "mean": 0.48, "tensor": [[0.25, 0, 0.12], [0.07, 0.83, 0.05], [0.04, 0.05, 0.36]]}, {"site": "H2", "mean": 0.43, "tensor": [[0.57, -0.32, 0.15], [-0.2, 0.36, 0.04], [0.07, 0.01, 0.37]]}, {"site": "H3", "mean": 0.44, "tensor": [[0.72, -0.02, -0.03], [0, 0.35, 0.11], [0.01, 0.08, 0.25]]}, {"site": "H4", "mean": 0.47, "tensor": [[0.27, -0.02, -0.21], [0.03, 0.46, -0.13], [-0.18, -0.15, 0.67]]}, {"site": "H5", "mean": 0.41, "tensor": [[0.36, -0.11, 0.18], [-0.15, 0.38, -0.02], [0.19, -0.02, 0.49]]}, {"site": "H6", "mean": 0.47, "tensor": [[0.76, 0.15, 0.1], [0.1, 0.39, 0.08], [0.02, 0.07, 0.25]]}, {"site": "S", "mean": 3.43, "tensor": [[3.67, 0, -0.18], [0, 3.5, 0], [-0.1, 0, 3.13]]}]}, "ground_state": {"method": "r²SCAN+rVV10", "program": "dft", "energy_above_hull_meV_per_atom": 2, "magnetic_order": "none"}, "run_times": {"this_property": ["HSE06 single point (62 atoms, 6 k-points): 39 s on 16 vCPUs (Intel Xeon).", "HSE06 DFPT permittivity and Born charges with their ground state (62 atoms, 6 k-points, further k-points of its own for the field's response): 3.9 min on 16 vCPUs (Intel Xeon).", "Together these used 73 vCPU-minutes."]}}